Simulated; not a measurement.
{"formula": "PaTe2I2", "space_group": "C2/m", "property": "altermagnetism and spin splitting", "method": {"name": "r²SCAN+rVV10", "program": "dft", "known_error": "Its classing of a given order agreed with a second analysis for all 137 antiferromagnets in our tests, so it is as sure as the calculated order and structure."}, "notes": ["These values belong to the calculated collinear order, which may well not be the real one, and another order would have others.", "The values leave out spin–orbit coupling.", "The remaining notes are on the crystal's structure and ground state.", "Few compounds of Pa have been made, so a missing competing phase is likelier than usual.", "A partly filled 5f shell has several states in r²SCAN, and a calculation can end in one that is up to 0.1 eV per atom above the lowest, with another gap and another ranking of the magnetic orders. In our tests, r²SCAN's volumes for metals with moments on uranium, plutonium or americium ran from 6% too small to 15% too large.", "DFT can miss strong correlation in the 5f bands of protactinium, so the real states at the Fermi level may be quite different.", "Without a U, r²SCAN+rVV10 can turn an insulating oxide or halide with moments into a metal.", "r²SCAN+rVV10 can give a metal moments that are too large, or that the real one lacks, and can choose the wrong order."], "caution": "The crystal's structure or ground state is in some doubt; see the notes after the results.", "values": {"is_altermagnet": false, "largest_spin_moment_within_a_sphere_μB": 0.94}, "structure": {"cell": {"a": 7.554, "b": 14.061, "c": 7.69, "beta": 110.94}, "sites": [["Pa", "4g", 0, 0.1375, 0], ["Te", "4i", 0.1317, 0, 0.346], ["Te", "4i", 0.3496, 0, 0.1249], ["I", "8j", 0.2295, 0.2088, 0.7482]], "relaxed_in": "r²SCAN+rVV10", "starting_structure": "a calculated one from the Alexandria database"}, "ground_state": {"method": "r²SCAN+rVV10", "program": "dft", "energy_above_hull_meV_per_atom": 0, "magnetic_order": "antiferromagnetic", "kind_of_order_is_decided_in_this_method": false}, "notes_on_the_results": {"notes": ["In the calculated order, spins are parallel out to 3.87 Å, and opposed in half of the Pa–Pa pairs at 4.93 Å. The real crystal's pattern can be another.", "It isn't an altermagnet, since a translation takes one spin's atoms to the other's, which makes the two spins' bands the same at every k-point. None of the orders that were searched is one.", "The remaining notes are on the crystal's structure and ground state.", "The moments on protactinium are the spins alone, without the orbital moment, which opposes the spin and is usually as large or larger. The real moments on protactinium, and their order, may be quite different, and in many such metals they vanish.", "The magnetic order is undecided, since the lowest states are too close to rank with confidence.", "In its magnetic order, a distortion strains the crystal by up to 0.2% and shifts atoms by up to 0.03 Å, which is averaged out in the structure that is given.", "Spin–orbit coupling takes the ground state's density of states at the Fermi level from 0.19 to 0.27 per eV per atom."]}}